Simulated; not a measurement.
{"formula": "K3TmSb2O6", "space_group": "P-3m1", "property": "effective masses", "method": {"name": "r²SCAN without spin–orbit coupling or phonons, as the bare bands' conductivity masses, averaged over each edge's carriers at 300 K", "program": "Our DFT code and BoltzTraP2 26.3.1", "known_error": "We have no test with 4f electrons in the core, and in our tests against HSE06 with spin–orbit coupling, r²SCAN's mean masses were 8% off for the electrons of 12 semiconductors and 13% off for the holes of nine, which were mostly too light."}, "notes": ["A carrier's mass is the harmonic mean over directions.", "The distance to the next band is the least at one k-point, among the states within 0.1 eV of the edge.", "Real 4f levels, which are left out, can lie within the gap, and then take the place of a band edge.", "The remaining notes are on the crystal's structure and ground state.", "Tm is calculated as trivalent, with its 4f electrons held in the core, so their moment and levels are left out. Its PAW file is pslibrary's, regenerated with an added f projector that was set by agreement with VASP.", "Tm's empty 4f level may really lie below the conduction band, and narrow the gap.", "The gap in r²SCAN is usually too narrow, unless a real 4f level lies inside it.", "The ground state's values with spin–orbit coupling are our DFT code's without it, plus the changes that VASP finds in r²SCAN, since our DFT code can't add it with our PAW files that hold 4f electrons in the core."], "values": {"electron_mass_mₑ": 0.76, "electron_masses_by_direction_mₑ": {"in the ab plane": 0.68, "along c": 1.0}, "electron_density_of_states_mass_mₑ": 1.2, "effective_density_of_conduction_states_at_300_K_per_cm3": 3.1e+19, "conduction_bottom_at": "K", "distance_to_the_next_conduction_band_eV": 1.14, "hole_mass_mₑ": 1.3, "hole_masses_by_direction_mₑ": {"in the ab plane": 1.2, "along c": 1.5}, "hole_density_of_states_mass_mₑ": 1.2, "effective_density_of_valence_states_at_300_K_per_cm3": 3.5e+19, "valence_top_at": "Γ", "distance_to_the_next_valence_band_eV": 0.57}, "structure": {"cell": {"a": 5.997, "c": 7.068}, "sites": [["K", "1a", 0, 0, 0], ["K", "2d", "1/3", "2/3", 0.3536], ["Tm", "1b", 0, 0, 0.5], ["Sb", "2d", "1/3", "2/3", 0.8206], ["O", "6i", 0.1712, 0.8288, 0.687]], "relaxed_in": "r²SCAN", "starting_structure": "a calculated one from the Alexandria database"}, "ground_state": {"method": "r²SCAN", "program": "our DFT code", "energy_above_hull_meV_per_atom": 0, "magnetic_order_without_4f_moments": "none"}, "run_times": {"this_property": ["Our DFT code, r²SCAN single point with band energies (12 atoms, 4×4×4 k-mesh, bands at 38 k-points): 12 s on 4 vCPUs (Intel Xeon).", "Our DFT code, r²SCAN single point with band energies, 4 runs (12 atoms, 4×4×4 k-mesh): from 11 s (bands at 204 k-points) to 16 s (bands at 320 k-points) on 16 vCPUs (Intel Xeon), summing to 55 s.", "BoltzTraP2, band interpolation and Boltzmann transport (12 atoms, 3 bands, 417 irreducible k-points): 3 s on 4 vCPUs (AMD EPYC).", "Together these used 16 vCPU-minutes."]}}